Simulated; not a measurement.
{"material": "amorphous Ga₅₀In₅₀ oxide", "family": "amorphous oxide semiconductors", "design": {"base": "In", "second": "Ga", "second_percent": 50, "third": null, "third_percent": 0, "fourth": null, "fourth_percent": 0}, "nominal_atomic_percent": {"Ga": 20.0, "In": 20.0, "O": 60.0}, "method": "One cell of this glass, which learned potentials quenched from the melt and DFT then relaxed. One cell's values scatter about the glass's. Springs kept the hot anions from pairing. So fast a quench leaves more disorder than a real glass has, and the composition may really crystallise or unmix. VASP then calculated the cells in r²SCAN+rVV10 at one k-point, without spin. A cell counts as relaxed if no force is over 0.15 eV/Å. A learned potential proposes how the ions follow a strain or a field, and directions in which it slides are pinned. That can leave one cell's modulus a fifth too high. The moduli are Voigt's averages, an upper bound. Neighbours are counted within 1.32 times the cation's usual distance to its three nearest anions, and their means are over the cations. The mean bond length averages each kind of bond's median. The formation energy is from the elements' crystals and molecules, whose runs had their own cutoff and k-meshes, with no correction. The electrons' responses are plain r²SCAN's. The spectrum is of independent electrons on a finer mesh, with the empty bands raised by HSE06's shift. Tauc's line is fitted where α is 30,000 to 200,000 per cm, and no gap is given where it ends well below the cells' lowest transitions. The index is at 633 nm, from ε∞ in a finite field, with that spectrum's dispersion.", "check_against_measurements": {"summary": "Against measurements on dense films and bulk glasses of oxides and oxynitrides, this method's mean error, and its root-mean-square error in a change, were: density 1% low and 5% (45 cases); Young's modulus 18% low and 21% (29 cases); index 1% high and 3% (34 cases); dielectric constant κ 3% low and 37% (76 cases); Tauc gap 13% low and 23% (31 cases, and 1 with no value). Over amorphous materials of all sorts, they were 1% high and 2% for 50 bond lengths, and 1% high and 13% for 53 coordination numbers. No formation energy or thermal conductivity was compared.", "properties": {"density": {"bar": "met", "least_change_taken_as_resolved": "12%"}, "Young's modulus": {"bar": "missed, with an error in a change of 21% (23% among films), against a bar of 11% and 64% for predicting no change", "least_change_taken_as_resolved": "26%"}, "refractive index": {"bar": "missed, with an error in a change of 4.1% among films, against a bar of 3.5% and 19% for predicting no change", "least_change_taken_as_resolved": "7%"}, "dielectric constant κ": {"bar": "missed, with an error in a change of 37% (45% among films), against a bar of 15% and 90% for predicting no change", "least_change_taken_as_resolved": "57%"}, "mean bond length": {"bar": "missed, with an error in a change of 2.7% among films, against a bar of 2% and 22% for predicting no change", "least_change_taken_as_resolved": "4%"}, "mean coordination number": {"bar": "missed, with an error in a change of 13% (15% among films), against a bar of 10% and 69% for predicting no change", "least_change_taken_as_resolved": "17%"}}}, "atoms_in_the_cell": {"Ga": 20, "In": 20, "O": 60}, "density_g_per_cm3": 6.161, "youngs_modulus_gpa": 108.598, "mean_coordination": 5.1, "mean_bond_length_angstrom": 2.034, "formation_energy_ev_per_atom": -1.89, "bulk_modulus_gpa": 100.857, "shear_modulus_gpa": 41.119, "failures": [], "structure_from_the_learned_potential": {"cubic_cell_side_angstrom": 10.816, "positions_angstrom": {"Ga": [[9.952, 10.408, 1.602], [5.22, 8.527, 5.089], [10.708, 9.845, 7.076], [6.484, 2.807, 8.757], [10.675, 6.037, 5.769], [9.333, 7.859, 0.62], [2.774, 8.482, 7.154], [1.022, 10.647, 10.025], [7.164, 1.275, 2.306], [1.851, 1.29, 7.539], [5.299, 2.812, 5.912], [4.098, 4.567, 10.253], [8.995, 6.989, 3.564], [7.635, 9.453, 3.664], [5.99, 5.476, 4.157], [3.935, 1.451, 10.23], [1.321, 2.832, 5.063], [4.751, 9.61, 2.059], [0.206, 7.462, 8.622], [8.18, 0.937, 7.455]], "In": [[1.95, 0.813, 1.96], [3.122, 5.911, 5.045], [9.892, 0.908, 4.746], [7.604, 4.669, 1.587], [10.578, 4.432, 2.93], [5.219, 10.584, 7.707], [3.326, 0.496, 4.864], [7.168, 10.533, 10.441], [6.171, 7.194, 10.332], [3.012, 6.113, 1.89], [7.881, 8.542, 6.956], [8.401, 4.034, 5.978], [1.408, 8.823, 4.055], [9.567, 2.354, 10.696], [8.597, 5.454, 8.902], [0.714, 5.192, 10.698], [3.127, 8.426, 10.214], [5.431, 5.881, 7.453], [4.36, 3.016, 2.665], [2.299, 4.723, 7.668]], "O": [[1.179, 0.831, 5.649], [2.371, 10.116, 0.377], [9.338, 5.226, 4.398], [4.617, 6.123, 9.406], [9.038, 2.167, 6.405], [4.428, 4.777, 1.19], [3.208, 10.204, 3.012], [9.251, 3.461, 1.622], [6.986, 7.101, 8.234], [4.959, 1.798, 4.425], [6.229, 9.586, 6.162], [3.251, 6.632, 6.975], [5.41, 6.711, 5.424], [0.274, 1.046, 0.583], [8.499, 0.735, 1.0], [7.025, 4.33, 7.891], [0.287, 0.321, 8.329], [7.998, 1.863, 9.297], [7.998, 0.466, 3.751], [3.525, 1.891, 1.13], [4.278, 4.886, 3.695], [1.29, 4.855, 5.012], [4.681, 8.199, 0.818], [0.748, 6.124, 7.478], [2.791, 7.321, 3.535], [6.461, 2.939, 2.139], [7.483, 10.268, 8.344], [9.528, 6.406, 1.827], [2.375, 1.184, 9.33], [3.62, 0.922, 6.887], [1.404, 4.667, 1.783], [5.289, 0.341, 9.715], [7.667, 8.501, 10.803], [2.37, 4.326, 9.664], [10.062, 6.707, 9.998], [8.056, 8.068, 4.822], [9.163, 10.436, 6.227], [10.733, 7.344, 4.399], [2.04, 6.856, 0.223], [4.148, 8.88, 8.375], [4.92, 3.015, 9.66], [7.263, 5.412, 10.552], [8.916, 8.956, 2.394], [6.551, 4.005, 5.105], [2.455, 2.213, 3.655], [9.754, 8.444, 7.805], [10.104, 4.05, 9.653], [9.136, 5.728, 6.871], [7.117, 6.135, 2.939], [0.323, 10.541, 3.109], [6.273, 1.752, 7.18], [1.5, 3.002, 6.92], [1.204, 8.947, 6.17], [10.55, 2.731, 4.13], [3.571, 9.173, 5.511], [5.84, 8.973, 3.426], [4.257, 4.195, 6.692], [6.003, 0.042, 1.516], [10.423, 9.345, 0.166], [1.569, 8.673, 8.765]]}}, "structure_relaxed_by_dft": {"cubic_cell_side_angstrom": 10.782, "positions_angstrom": {"Ga": [[9.896, 10.394, 1.598], [5.207, 8.491, 5.081], [10.68, 9.813, 7.052], [6.477, 2.794, 8.718], [10.642, 6.07, 5.786], [9.269, 7.834, 0.638], [2.763, 8.451, 7.112], [0.994, 10.556, 9.981], [7.085, 1.263, 2.321], [1.818, 1.301, 7.517], [5.272, 2.765, 5.891], [4.077, 4.497, 10.217], [8.955, 6.957, 3.561], [7.602, 9.414, 3.684], [5.998, 5.45, 4.145], [3.906, 1.391, 10.203], [1.311, 2.834, 5.063], [4.687, 9.553, 2.062], [0.219, 7.468, 8.67], [8.209, 0.919, 7.455]], "In": [[1.924, 0.841, 1.961], [3.094, 5.885, 4.989], [9.852, 0.91, 4.726], [7.655, 4.658, 1.597], [10.624, 4.462, 2.949], [5.208, 10.564, 7.653], [3.322, 0.517, 4.848], [7.132, 10.486, 10.414], [6.128, 7.108, 10.318], [3.083, 6.21, 1.801], [7.859, 8.495, 6.959], [8.399, 4.016, 5.947], [1.4, 8.816, 4.021], [9.553, 2.338, 10.651], [8.58, 5.443, 8.87], [0.699, 5.161, 10.688], [3.144, 8.431, 10.148], [5.423, 5.841, 7.414], [4.349, 3.045, 2.633], [2.303, 4.727, 7.669]], "O": [[1.189, 0.812, 5.648], [2.397, 10.09, 0.4], [9.3, 5.199, 4.377], [4.581, 6.059, 9.349], [9.057, 2.162, 6.396], [4.461, 4.797, 1.167], [3.149, 10.172, 3.02], [9.33, 3.482, 1.594], [6.951, 7.069, 8.235], [4.975, 1.772, 4.359], [6.234, 9.563, 6.132], [3.237, 6.614, 6.919], [5.416, 6.681, 5.418], [0.273, 1.03, 0.581], [8.442, 0.744, 1.011], [7.015, 4.314, 7.845], [0.198, 0.359, 8.31], [7.98, 1.842, 9.281], [7.953, 0.465, 3.756], [3.482, 1.927, 1.113], [4.282, 4.885, 3.669], [1.256, 4.859, 4.996], [4.598, 8.064, 0.885], [0.759, 6.135, 7.505], [2.8, 7.331, 3.506], [6.46, 2.956, 2.12], [7.484, 10.213, 8.337], [9.516, 6.368, 1.827], [2.352, 1.109, 9.284], [3.646, 1.021, 6.854], [1.479, 4.73, 1.796], [5.238, 0.25, 9.688], [7.583, 8.454, 0.025], [2.338, 4.251, 9.653], [10.003, 6.686, 10.001], [8.033, 8.026, 4.834], [9.131, 10.383, 6.186], [10.705, 7.333, 4.373], [2.016, 6.854, 0.123], [4.15, 8.837, 8.327], [4.9, 2.947, 9.615], [7.251, 5.355, 10.52], [8.877, 8.92, 2.386], [6.542, 3.968, 5.09], [2.456, 2.238, 3.653], [9.735, 8.399, 7.783], [10.078, 4.031, 9.594], [9.097, 5.741, 6.847], [7.104, 6.144, 2.916], [0.297, 10.53, 3.108], [6.291, 1.72, 7.146], [1.465, 3.022, 6.918], [1.198, 8.896, 6.134], [10.52, 2.722, 4.099], [3.578, 9.193, 5.515], [5.808, 8.925, 3.408], [4.228, 4.167, 6.657], [5.918, 0.045, 1.505], [10.366, 9.323, 0.145], [1.538, 8.757, 8.752]]}}, "run_times": ["melt and quench on the learned potential PET-MAD-S 1.6 (with VASP's single points, to correct its pressure), 6 runs (100 atoms): 2,071 to 4,594 s each on 16 vCPUs (AMD EPYC, Intel Xeon).", "r²SCAN+rVV10 relaxation in VASP, 6 runs (100 atoms): 2,910 to 10,028 s each on 16 vCPUs (AMD EPYC).", "r²SCAN response to a field in VASP, 4 runs (100 atoms): 2,251 to 3,673 s each on 16 vCPUs (AMD EPYC).", "r²SCAN+rVV10 force constants in VASP, 4 runs (100 atoms): 1,287 to 2,218 s each on 16 vCPUs (AMD EPYC).", "r²SCAN+rVV10 elastic constants in VASP, 6 runs (100 atoms): 2,018 to 4,348 s each on 16 vCPUs (AMD EPYC).", "HSE06 levels in VASP, 4 runs (100 atoms): 145 to 327 s each on 16 vCPUs (AMD EPYC).", "r²SCAN optical spectrum in VASP, 4 runs (100 atoms): 1,537 to 2,785 s each on 16 vCPUs (AMD EPYC)."]}